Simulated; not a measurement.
{"formula": "Ba2ScAg3Sb4", "space_group": "P-4m2", "property": "electric field gradients and quadrupole couplings", "method": {"name": "r²SCAN+rVV10", "program": "dft", "known_error": "In our tests on 74 crystals, none a known magnet or with a U, 83 quadrupole couplings lay typically 10% from the measured ones, but small ones can be far off, and in four salts with nearly degenerate d orbitals Fe's Mössbauer splittings were mostly 1.6 to 3 times too large."}, "notes": ["The gradients are for atoms at rest. Vzz is the tensor's principal value of largest size. A coupling is the size of eQVzz/h, for the isotope's tabulated quadrupole moment Q (Stone, IAEA, INDC(NDS)-0833, 2021). A site's number counts its element's sites in the structure's order.", "Spin–orbit coupling is left out, which can move the gradients at and beside Sb. In our tests it moved some heavy elements' by next to nothing, and Bi's in Bi₂Se₃ by over half.", "The gradients are those of the magnetic state, whose order, uneven filling of the orbitals or slight distortion can give a site a gradient or an asymmetry that the structure's symmetry forbids. Where it makes a site's atoms differ, the largest is given. An NQR line leaves out the hyperfine field of that order, which would split it."], "caution": "Some of these results are doubtful; see the notes after them.", "structure": {"cell": {"a": 4.886, "c": 11.606}, "sites": [["Ba", "2g", 0, 0.5, 0.2699], ["Sc", "1a", 0, 0, 0], ["Ag", "1b", 0.5, 0.5, 0], ["Ag", "2g", 0, 0.5, 0.6257], ["Sb", "1c", 0.5, 0.5, 0.5], ["Sb", "1d", 0, 0, 0.5], ["Sb", "2g", 0, 0.5, 0.8646]], "relaxed_in": "r²SCAN+rVV10", "starting_structure": "a calculated one from the Alexandria database"}, "values": {"sites": {"Ba": {"Vzz_1e21_V_per_m2": 0.69, "asymmetry": 0.71, "isotope": "137Ba", "quadrupole_coupling_size_MHz": 3.96, "highest_NQR_line_MHz": 2.14}, "Sc": {"Vzz_1e21_V_per_m2": -0.01}, "Ag1": {"Vzz_1e21_V_per_m2": 2.29, "asymmetry": 0.0}, "Ag2": {"Vzz_1e21_V_per_m2": -0.91, "asymmetry": 0.07}, "Sb1": {"Vzz_1e21_V_per_m2": -24.5, "asymmetry": 0.0, "Vzz_axis": "along c", "isotope": "121Sb", "quadrupole_coupling_size_MHz": 322, "highest_NQR_line_MHz": 96.6}, "Sb2": {"Vzz_1e21_V_per_m2": -24.7, "asymmetry": 0.0, "Vzz_axis": "along c", "isotope": "121Sb", "quadrupole_coupling_size_MHz": 324, "highest_NQR_line_MHz": 97.2}, "Sb3": {"Vzz_1e21_V_per_m2": -16.1, "asymmetry": 0.48, "Vzz_axis": "at right angles to c", "isotope": "121Sb", "quadrupole_coupling_size_MHz": 211, "highest_NQR_line_MHz": 60.7}}}, "ground_state": {"method": "r²SCAN+rVV10", "program": "dft", "energy_above_hull_meV_per_atom": 94, "magnetic_order": "ferromagnetic", "kind_of_order_is_decided_in_this_method": false}, "notes_on_the_results": {"notes": ["By Löwdin's projections, Sb1's p orbital along the axis of Vzz holds 1.39 electrons, and the two across it 1.13 each on average; Sb2's p orbital along the axis of Vzz holds 1.38 electrons, and the two across it 1.14 each on average; Sb3's p orbital along the axis of Vzz holds 1.40 electrons, and the two across it 1.34 each on average. These counts move charge from anions to cations, so they compare only between sites with like neighbours, and to about 0.03 electron. In our tests such counts followed large changes of a gradient, but not always those of about 10%.", "At Ba, Sc, Ag1 and Ag2, a coarser mesh of k-points may change the gradient by up to a quarter, or by 0.04 × 10²¹ V/m² where it is small.", "At Sc the asymmetry comes out as 0.00, and 45Sc's coupling and highest NQR line as 0.079 and 0.017 MHz. Only Vzz is given as a value, and it shows only that the gradient is near zero, since in a metal so small a one may be mostly the k-mesh's noise.", "The remaining notes are on the crystal's structure and ground state.", "The magnetic order is undecided, since the lowest states are too close to rank with confidence. DFT often gives a metal weak moments that the real one lacks, so this one's may not be real."]}, "run_times": {"this_property": ["r²SCAN+rVV10 single point with electric field gradients, 2 runs (10 atoms, spin-polarised): 57 s (648 k-points) and 87 s (1,440 k-points) on 16 vCPUs (AMD EPYC).", "r²SCAN+rVV10 single point (10 atoms, 392 k-points, spin-polarised): 53 s on 16 vCPUs (AMD EPYC).", "Together these used 53 vCPU-minutes."]}}